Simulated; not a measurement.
{"formula": "Cs2Na2IrO4", "space_group": "C2/m", "property": "band gap", "method": {"name": "HSE06, without phonons or spin–orbit coupling", "program": "dft", "known_error": "In our one test on a magnet of a 4d or 5d metal HSE06's gap was about 2 eV wider than the measured one, and in 44 magnetic insulators of 3d metals it missed by 0.7 eV on average."}, "notes": ["Whether the gap is direct is judged in the zone of the magnetic cell, which is twice as large as the crystal's primitive cell and folds its bands.", "Spin–orbit coupling, which is left out, may change this gap.", "The remaining notes are on the crystal's structure and ground state.", "The magnetic orders were compared without spin–orbit coupling, which is strong on Ir, and can change which is lowest.", "r²SCAN can choose the wrong magnetic order, or give one to a crystal that really has none."], "caution": "The crystal's structure or ground state is in some doubt; see the notes after the results.", "structure": {"cell": {"a": 11.974, "b": 5.915, "c": 9.6, "beta": 104.26}, "sites": [["Cs", "4i", 0.1636, 0, 0.3628], ["Cs", "4i", 0.1734, 0, 0.7432], ["Na", "4i", 0.2839, 0, 0.0749], ["Na", "4i", 0.4757, 0, 0.8439], ["Ir", "2a", 0, 0, 0], ["Ir", "2d", 0, 0.5, 0.5], ["O", "4i", 0.3759, 0, 0.5932], ["O", "4i", 0.3947, 0, 0.3128], ["O", "8j", 0.1166, 0.2289, 0.0293]], "relaxed_in": "r²SCAN", "starting_structure": "a calculated one from the Materials Project"}, "values": {"band_gap_eV": 2.2, "gap_type": "direct", "least_direct_gap_eV": 2.2, "band_gap_with_spin_orbit_eV": null}, "ground_state": {"method": "r²SCAN", "program": "dft", "energy_above_hull_meV_per_atom": 4, "band_gap_eV": 0.89, "band_gap_with_spin_orbit_eV": 0.73, "magnetic_order": "antiferromagnetic"}, "notes_on_the_results": {"notes": ["HSE06 with spin–orbit coupling isn't set up here for magnets. The change that the coupling makes in r²SCAN would leave a gap of 2.04 eV, but what it does to this partly filled shell there needn't hold in HSE06.", "The remaining notes are on the crystal's structure and ground state.", "The ground state's band edges weren't searched for again with spin–orbit coupling, so its gap with that may be too wide."]}, "run_times": {"this_property": ["HSE06 single point with band energies (36 atoms, 12 k-points, bands at 6 k-points, spin-polarised): 71 s on 32 vCPUs (AMD EPYC)."]}}